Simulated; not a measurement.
{"formula": "AcAgOSe", "space_group": "P4/nmm", "property": "Bader charges", "method": {"name": "r²SCAN, with Bader's analysis of the density", "program": "our DFT code", "known_error": "In our tests on over 100 crystals, our DFT code's and VASP's mean charges of an element differed by 0.01 e in the median, and by about 0.3 e at most, in perchlorates, where our DFT code's match a calculation with all the electrons."}, "notes": ["A Bader charge is not an oxidation state: in a salt it's usually smaller, and in an alloy it also counts how the atoms share the space.", "Our own script averages the atoms' charges, and gives any maximum of the density on a bond between two like atoms of a non-metal or metalloid to those atoms.", "The values leave out spin–orbit coupling.", "The remaining notes are on the crystal's structure and ground state.", "r²SCAN puts Cu's and Ag's filled d levels too high, so such a compound's gap is typically 0.6 to 1.1 eV too narrow, and can close.", "With spin–orbit coupling a gap in r²SCAN is usually too narrow, so it needn't be nearer the real one than the gap without."], "structure": {"origin_choice": 2, "cell": {"a": 4.242, "c": 9.51}, "sites": [["Ag", "2a", 0.75, 0.25, 0], ["Ac", "2c", 0.25, 0.25, 0.3657], ["O", "2b", 0.75, 0.25, 0.5], ["Se", "2c", 0.25, 0.25, 0.8123]], "relaxed_in": "r²SCAN", "starting_structure": "a calculated one from the Alexandria database"}, "values": {"mean_charges_e": {"Ag": 0.25, "Ac": 2.18, "O": -1.44, "Se": -0.99}, "mean_basin_volumes_Å3": {"Ag": 19.8, "Ac": 23.0, "O": 14.2, "Se": 28.6}}, "ground_state": {"method": "r²SCAN", "program": "our DFT code", "energy_above_hull_meV_per_atom": 0, "magnetic_order": "none"}, "run_times": {"this_property": ["Our DFT code, r²SCAN single point with Bader charges (8 atoms, 256 k-points): 9 s on 4 vCPUs (AMD EPYC)."]}}